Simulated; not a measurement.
{"formula": "LiCu3TiS4", "space_group": "P-43m", "property": "an insulator's quasiparticle gap, as photoemission measures it", "method": {"name": "G₀W₀, starting from the crystal as relaxed in r²SCAN", "program": "dft", "settings": {"start": "PBE"}, "as_run": ["G₀W₀ from PBE, by the DFT code, on the structure that r²SCAN relaxed in the DFT code, with the screening's full dependence on frequency and without spin–orbit coupling or phonons."], "by_quantity": ["band gap, least direct gap: G₀W₀ from PBE"], "in_general": "One step of many-body perturbation theory corrects a starting functional's band edges for screened exchange and correlation. Excitons, phonons and spin–orbit coupling, which usually lower absorption edges, are left out. Started from r²SCAN it averaged 0.1 eV above 24 simple solids' measured gaps, and started from HSE06 0.3, scattering by 0.2. Those tests extrapolated the basis, where this calculation takes the DFT code's correction for it, and their errors needn't hold where compact d or f levels form a band edge. The DFT code calculates the quasiparticle levels. Our own scripts extrapolate them in k-points, apply the DFT code's correction for the incomplete basis, interpolate the corrections onto the crystal's denser bands, and for heavy atoms may estimate spin–orbit coupling from its effect in r²SCAN.", "caveats": ["One step of GW depends on its start. From PBE it usually leaves gaps too narrow, most with shallow filled d levels, or where it more than doubles PBE's gap."]}, "notes": ["G₀W₀ from PBE, by the DFT code, on the structure that r²SCAN relaxed in the DFT code, with the screening's full dependence on frequency and without spin–orbit coupling or phonons."], "caution": "Some of these results are doubtful; see the notes after them.", "structure": {"cell": {"a": 5.475}, "sites": [["Li", "1a", 0, 0, 0], ["Cu", "3c", 0, 0.5, 0.5], ["Ti", "1b", 0.5, 0.5, 0.5], ["S", "4e", 0.2603, 0.2603, 0.2603]], "relaxed_in": "r²SCAN", "starting_structure": "a calculated one, made by putting other elements into a structure from the Materials Project or the Crystallography Open Database and relaxing it with the learned potential PET-OMat"}, "values": {"band_gap_by_G₀W₀_from_PBE_in_eV": 2.79, "least_direct_gap_by_G₀W₀_from_PBE_in_eV": 3.13, "excess_of_the_least_direct_gap_over_the_band_gap_by_G₀W₀_from_PBE_in_eV": 0.34}, "notes_on_the_results": {"notes": ["Band gap by G₀W₀: 2.79 eV, indirect, from R to X. The least direct gap is 3.13 eV, at a point near k = (0.1, 0.1, 0). Here k is in the reciprocal axes of the conventional cell.", "In PBE, G₀W₀'s two edge states lie 1.55 eV apart. With bare exact exchange in place of PBE's exchange and correlation they would lie 12.2 eV apart, so screening takes back 9.4 eV. The quasiparticles' weights Z are 0.70 at the top and 0.71 at the bottom.", "Convergence: 32 k-points, with the screening and the empty bands cut off at 100 eV, give an unconverged 2.74 eV between the final edge states. Extrapolating the mesh, from 16 and 32 points, changes that by 0.00 eV. The DFT code's own correction for the incomplete basis, taken from two further runs on that finer mesh, one without it and one with it and with the program's own choice of bands and screening cutoff, changes those states' separation by +0.05 eV. The numerical error is about ±0.25 eV, mostly from the basis. That error's share from the basis isn't measured for this crystal, but is taken as 40% of the correction, and at least 0.25 eV.", "The compact d levels of Cu and Ti converge very slowly with the basis in GW, so where they form a band edge, the gap rests on the DFT code's correction for that basis, and may be off by a few tenths of an eV. But its accuracy isn't established for Ti, where the error may be larger. Spin–orbit coupling narrows r²SCAN's gap by 0.04 eV."], "on_the_method": {"caveats": ["The compact d levels of Cu and Ti converge very slowly with the basis in GW, so where they form a band edge, the gap rests on the DFT code's correction for that basis, and may be off by a few tenths of an eV. But its accuracy isn't established for Ti, where the error may be larger.", "The numerical error is about ±0.25 eV, mostly from the basis. That error's share from the basis isn't measured for this crystal, but is taken as 40% of the correction, and at least 0.25 eV."], "uncertainty_of_the_calculation": {"band gap": "0.25 eV"}}}, "run_times": {"this_calculation": ["G₀W₀@PBE quasiparticle energies with their ground state, 2 runs (9 atoms, 421 bands, 100 eV screening cutoff): 84 s (16 k-points) and 3.1 min (32 k-points) on 4 vCPUs (AMD EPYC).", "G₀W₀@PBE quasiparticle energies without the basis correction, with their ground state (9 atoms, 32 k-points, 421 bands, 100 eV screening cutoff): 38 s on 4 vCPUs (Intel Xeon).", "G₀W₀@PBE quasiparticle energies with the basis correction, with their ground state (9 atoms, 32 k-points, 277 bands, 101 eV screening cutoff): 41 s on 4 vCPUs (Intel Xeon).", "r²SCAN single point with band energies (9 atoms, 54 k-points, bands at 3 k-points): 10 s on 4 vCPUs (Intel Xeon).", "r²SCAN+SOC single point with band energies (9 atoms, 54 k-points, with a search for the band edges over many further k-points): 9 s on 16 vCPUs (AMD EPYC).", "Together these used 26 vCPU-minutes."]}}